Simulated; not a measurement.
{"formula": "C13H12O3", "space_group": "P2_1", "property": "orbital make-up of the electronic states", "method": {"name": "r²SCAN+rVV10, with Löwdin's projections of the states", "program": "our DFT code", "known_error": "In our tests on 61 crystals, our DFT code and VASP agreed within 0.05 eV on a centre and 1 point on a share nine times in ten, but another choice of orbitals often changes a share by 10 to 60% of itself, and typically moves a centre by 0.1 eV, or by 0.3 for an early metal's d and 0.7 for a metal's p."}, "notes": ["Our DFT code projects the states on free atoms' orbitals, made orthogonal by Löwdin's method, and our own script averages over energy, so counts and shares are approximate.", "A shell's centre is the mean energy of the middle 80% of its filled states, over all its element's atoms, and its marks are the means around their 10% and 90% points. Its count includes its share of the bonds, so a formally empty shell has one too.", "What a shell has below the lowest energy that is counted, as in the 2s bands of N, O and F, is left out, so its count can be short.", "Energies are from the valence-band top, and states are counted down to −12 eV. A shell may have gaps between its marks, so its centre is a mean and needn't be a level. Weight in a distant band can pull a mark far out, and the centre too.", "The shares of the highest filled and the lowest empty state are means over any states that are degenerate with them. Those within 0.3 eV can differ, since a flatter band nearby can outweigh that state.", "The rest of the states lies in shells that aren't named, such as most elements' outer s, or in no orbital, as between the atoms.", "The remaining notes are on the crystal's structure and ground state.", "In a crystal of molecules, the gap in r²SCAN+rVV10 was typically 35 to 45% narrower than by G₀W₀ in our tests."], "structure": {"cell": {"a": 6.455, "b": 10.899, "c": 7.872, "beta": 110.5}, "sites": [["C", "2a", 0.0196, 0, 0.0625], ["C", "2a", 0.1641, 0.9975, 0.2323], ["C", "2a", 0.1791, 0.3895, 0.5025], ["C", "2a", 0.2015, 0.5538, 0.9914], ["C", "2a", 0.2474, 0.6536, 0.898], ["C", "2a", 0.2498, 0.5174, 0.5224], ["C", "2a", 0.3278, 0.2987, 0.5409], ["C", "2a", 0.3732, 0.5067, 0.1408], ["C", "2a", 0.3704, 0.1525, 0.905], ["C", "2a", 0.3918, 0.9478, 0.2822], ["C", "2a", 0.4145, 0.0546, 0.8091], ["C", "2a", 0.4287, 0.8248, 0.3799], ["C", "2a", 0.4593, 0.702, 0.9488], ["H", "2a", 0.0025, 0.3741, 0.4436], ["H", "2a", 0.0659, 0.9593, 0.9546], ["H", "2a", 0.1193, 0.0327, 0.3439], ["H", "2a", 0.1148, 0.6936, 0.7854], ["H", "2a", 0.2046, 0.1901, 0.8644], ["H", "2a", 0.2772, 0.2042, 0.5088], ["H", "2a", 0.2638, 0.7433, 0.511], ["H", "2a", 0.2839, 0.0159, 0.6942], ["H", "2a", 0.3408, 0.4306, 0.2166], ["H", "2a", 0.3478, 0.7553, 0.2773], ["H", "2a", 0.439, 0.9379, 0.162], ["H", "2a", 0.4908, 0.7781, 0.8728], ["O", "2a", 0.1227, 0.603, 0.4585], ["O", "2a", 0.3385, 0.823, 0.5205], ["O", "2a", 0.4641, 0.5426, 0.604]], "relaxed_in": "r²SCAN+rVV10", "starting_structure": "a measured one from the Crystallography Open Database"}, "values": {"filled_shells": {"C 2p": {"electrons_per_atom": 2.8, "centre_eV": -4.83, "lower_mark_eV": -9.4, "upper_mark_eV": -1.1}, "H 1s": {"electrons_per_atom": 0.7, "centre_eV": -5.69, "lower_mark_eV": -9.6, "upper_mark_eV": -2.6}, "O 2p": {"electrons_per_atom": 4.6, "centre_eV": -4.08, "lower_mark_eV": -8.6, "upper_mark_eV": -1.2}}, "shares_within_0.3_eV_of_the_valence_band_top_percent": {"C 2p": 95, "O 2p": 2, "H 1s": 1, "the rest": 1}, "shares_within_0.3_eV_of_the_conduction_band_bottom_percent": {"C 2p": 74, "O 2p": 20, "H 1s": 2, "the rest": 4}, "shares_of_the_highest_filled_state_percent": {"C 2p": 96, "O 2p": 2, "H 1s": 1, "the rest": 1}, "shares_of_the_lowest_empty_state_percent": {"C 2p": 74, "O 2p": 19, "H 1s": 2, "the rest": 5}}, "ground_state": {"method": "r²SCAN+rVV10", "program": "our DFT code", "energy_above_hull_meV_per_atom": 227, "magnetic_order": "none"}, "run_times": {"this_property": ["Our DFT code, r²SCAN+rVV10 single point with density of states (56 atoms, 48 k-points, 360-point k-mesh for the density of states): 2.1 min on 16 vCPUs (AMD EPYC)."]}}